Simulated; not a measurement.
{"formula": "LaIr4In2Ge4", "space_group": "I-42m", "property": "electric field gradients and quadrupole couplings", "method": {"name": "r²SCAN", "program": "dft", "known_error": "These runs use's own PAW data, which differ from the ground state's."}, "notes": ["The gradients are for atoms at rest. Vzz is the tensor's principal value of largest size. A coupling is the size of eQVzz/h, for the isotope's tabulated quadrupole moment Q (Stone, IAEA, INDC(NDS)-0833, 2021).", "Spin–orbit coupling is left out, which can move the gradients at and beside Ir and In. In our tests it moved some heavy elements' by next to nothing, and Bi's in Bi₂Se₃ by over half."], "caution": "Some of these results are doubtful; see the notes after them.", "structure": {"cell": {"a": 6.959, "c": 8.717}, "sites": [["La", "2a", 0, 0, 0], ["Ir", "8i", 0.1665, 0.1665, 0.4], ["In", "4c", 0, 0.5, 0], ["Ge", "8i", 0.1782, 0.1782, 0.6909]], "relaxed_in": "r²SCAN", "starting_structure": "a calculated one, made by putting other elements into a structure from the Materials Project or the Crystallography Open Database and relaxing it with the learned potential PET-OMat"}, "values": {"sites": {"La": {"Vzz_1e21_V_per_m2": 6.02, "asymmetry": 0.0, "isotope": "139La", "quadrupole_coupling_size_MHz": 30.0, "highest_NQR_line_MHz": 6.43}, "Ir": {"Vzz_1e21_V_per_m2": -12.6, "asymmetry": 0.09, "Vzz_axis": "at 21° to its shortest bond (to Ge)", "isotope": "191Ir", "quadrupole_coupling_size_MHz": 249, "highest_NQR_line_MHz": 125}, "In": {"Vzz_1e21_V_per_m2": 22.1, "asymmetry": 0.82, "isotope": "115In", "quadrupole_coupling_size_MHz": 412, "highest_NQR_line_MHz": 64.7}, "Ge": {"Vzz_1e21_V_per_m2": -17.2, "asymmetry": 0.32, "isotope": "73Ge", "quadrupole_coupling_size_MHz": 81.3, "highest_NQR_line_MHz": 13.4}}}, "ground_state": {"method": "r²SCAN", "program": "dft", "energy_above_hull_meV_per_atom": 0, "magnetic_order": "none"}, "notes_on_the_results": {"notes": ["Among the atoms of Ir, Vzz lies along 4 different directions.", "By Löwdin's projections in the DFT code, Ir's d orbitals hold 8.11 electrons, and dxy + dx²−y² − (dxz + dyz)/2 − dz² is +0.04, with z along the axis of Vzz. These counts move charge from anions to cations, so they compare only between sites with like neighbours, and to about 0.03 electron. A positive imbalance makes Vzz more positive, but uneven p orbitals, which aren't counted, often outweigh it.", "The gradient at Ir is less sure than the known error says.", "At La, In and Ge, a coarser mesh of k-points may change the gradient by up to a quarter, or by 0.04 × 10²¹ V/m² where it is small.", "Where the asymmetry is near 1, Vzz's sign and axis say little."]}, "run_times": {"this_property": ["r²SCAN single point with electric field gradients (11 atoms, 10×10×10 k-mesh): 82 s on 4 vCPUs (Intel Xeon).", "r²SCAN single point with electric field gradients on a coarser k-mesh as a check (11 atoms, 432 k-points): 30 s on 4 vCPUs (Intel Xeon).", "r²SCAN single point (11 atoms, 432 k-points): 52 s on 4 vCPUs (AMD EPYC).", "Together these used 11 vCPU-minutes."]}}